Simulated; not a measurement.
{"formula": "La2CuIn2", "space_group": "C2/m", "property": "orbital make-up of the electronic states", "method": {"name": "r²SCAN, with Löwdin's projections of the states", "program": "our DFT code", "known_error": "In our tests on 61 crystals, our DFT code and VASP agreed within 0.05 eV on a centre and 1 point on a share nine times in ten, but another choice of orbitals often changes a share by 10 to 60% of itself, and typically moves a centre by 0.1 eV, or by 0.3 for an early metal's d and 0.7 for a metal's p."}, "notes": ["Our DFT code projects the states on free atoms' orbitals, made orthogonal by Löwdin's method, and our own script averages over energy, so counts and shares are approximate.", "A shell's centre is the mean energy of the middle 80% of its filled states, over all its element's atoms, and its marks are the means around their 10% and 90% points. Its count includes its share of the bonds, so a formally empty shell has one too.", "Energies are from the Fermi level, and states are counted down to −12 eV, or −17 for La 5d, In 5s and In 5p. A shell may have gaps between its marks, so its centre is a mean and needn't be a level. Weight in a distant band can pull a mark far out, and the centre too.", "Densities of states are of both spins, and are converged to about 5%, except beside narrow peaks and in dips. Those at the Fermi level are averaged over about 0.1 eV, so beside a steep edge they take in its tail.", "The rest of the states lies in shells that aren't named, such as most elements' outer s, or in no orbital, as between the atoms. Most metals' empty p shells aren't projected on, so their neighbours' counts and shares take in part of that weight.", "The d shell of La is wide enough to take in part of the neighbours' states, so its weight in the filled states and at the Fermi level can be too high.", "The f shell of La is empty in the free atom, so its count is mixed in from other states, and its weight in the filled states and at the Fermi level depends much on the projection.", "These states are calculated without spin–orbit coupling, which would split In 5p."], "structure": {"cell": {"a": 11.27, "b": 4.77, "c": 11.672, "beta": 118.19}, "sites": [["La", "4i", 0.02, 0, 0.3371], ["La", "4i", 0.1865, 0, 0.1108], ["Cu", "4i", 0.2746, 0, 0.6528], ["In", "4i", 0.3498, 0, 0.4373], ["In", "4i", 0.4844, 0, 0.121]], "relaxed_in": "r²SCAN", "starting_structure": "a calculated one from the Alexandria database"}, "values": {"filled_shells": {"La 5d": {"electrons_per_atom": 2.1, "centre_eV": -1.65, "lower_mark_eV": -5.2, "upper_mark_eV": -0.2}, "La 4f": {"electrons_per_atom": 0.1, "centre_eV": -1.0, "lower_mark_eV": -3.4, "upper_mark_eV": -0.1}, "Cu 3d": {"electrons_per_atom": 9.7, "centre_eV": -2.76, "lower_mark_eV": -3.1, "upper_mark_eV": -2.4}, "In 5s": {"electrons_per_atom": 1.2, "centre_eV": -5.41, "lower_mark_eV": -6.7, "upper_mark_eV": -2.4}, "In 5p": {"electrons_per_atom": 2.3, "centre_eV": -1.51, "lower_mark_eV": -4.2, "upper_mark_eV": -0.2}}, "states_at_the_fermi_level_per_eV_per_atom": 0.87, "mean_states_per_eV_per_atom_in_ranges_from_the_fermi_level": {"−1.5 to 0 eV": 0.82, "−0.3 to 0 eV": 0.97, "0 to 0.3 eV": 0.64, "0 to 1.5 eV": 0.71}, "shares_at_the_fermi_level_percent": {"La 5d": 47, "In 5p": 37, "La 4f": 5, "Cu 3d": 3, "In 5s": 1, "the rest": 7}, "states_at_the_fermi_level_per_eV_per_atom_of_its_element": {"La 5d": 1.01, "La 4f": 0.11, "Cu 3d": 0.13, "In 5s": 0.023, "In 5p": 0.81}}, "ground_state": {"method": "r²SCAN", "program": "our DFT code", "energy_above_hull_meV_per_atom": 47, "magnetic_order": "none"}, "notes_on_the_results": {"notes": ["Within 1.5 eV of the Fermi level the density of states, per eV and atom and averaged over about 0.1 eV, is highest (1.09) at +0.45 eV. It stays above half of that from −1.33 to +0.68 eV. Within 1.5 eV of the Fermi level it is lowest (0.43) at the lower end of that range."]}, "run_times": {"this_property": ["Our DFT code, r²SCAN single point with density of states (10 atoms, 8×8×8 k-mesh, 15×15×15 k-mesh for the density of states): 2.1 min on 16 vCPUs (AMD EPYC)."]}}